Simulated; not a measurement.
{"formula": "MnTi4(PO4)6", "space_group": "R-3", "property": "electric field gradients and quadrupole couplings", "method": {"name": "r²SCAN+U (U = 1.7 eV on Mn and 1.4 eV on Ti)", "program": "dft", "known_error": "In our tests on 74 crystals, none a known magnet or with a U, 83 quadrupole couplings lay typically 10% from the measured ones, but small ones can be far off, and in four salts with nearly degenerate d orbitals Fe's Mössbauer splittings were mostly 1.6 to 3 times too large."}, "notes": ["The gradients are for atoms at rest. Vzz is the tensor's principal value of largest size. A coupling is the size of eQVzz/h, for the isotope's tabulated quadrupole moment Q (Stone, IAEA, INDC(NDS)-0833, 2021). A site's number counts its element's sites in the structure's order.", "The gradients are those of the magnetic state, whose order, uneven filling of the orbitals or slight distortion can give a site a gradient or an asymmetry that the structure's symmetry forbids. Where it makes a site's atoms differ, the largest is given. An NQR line leaves out the hyperfine field of that order, which would split it.", "The remaining notes are on the crystal's structure and ground state.", "In our tests on oxides of divalent Mn or Ni, the gap in r²SCAN with a U was mostly too narrow, by up to 1.8 eV.", "r²SCAN+U can choose the wrong magnetic order, or give one to a crystal that really has none."], "caution": "Some of these results are doubtful; see the notes after them.", "values": {"sites": {"Mn": {"Vzz_1e21_V_per_m2": -4.25, "asymmetry": 0.0, "Vzz_axis": "along c", "isotope": "55Mn", "quadrupole_coupling_size_MHz": 33.9, "highest_NQR_line_MHz": 10.2}, "Ti1": {"Vzz_1e21_V_per_m2": 0.012, "asymmetry": 0.0, "isotope": "49Ti", "quadrupole_coupling_size_MHz": 0.071, "highest_NQR_line_MHz": 0.015}, "Ti2": {"Vzz_1e21_V_per_m2": 1.57, "asymmetry": 0.0, "isotope": "49Ti", "quadrupole_coupling_size_MHz": 9.37, "highest_NQR_line_MHz": 2.01}, "P": {"Vzz_1e21_V_per_m2": -1.51, "asymmetry": 0.86}, "O1": {"Vzz_1e21_V_per_m2": 9.73, "asymmetry": 0.05, "isotope": "17O", "quadrupole_coupling_size_MHz": 6.02, "highest_NQR_line_MHz": 1.81}, "O2": {"Vzz_1e21_V_per_m2": 9.83, "asymmetry": 0.1, "isotope": "17O", "quadrupole_coupling_size_MHz": 6.08, "highest_NQR_line_MHz": 1.82}, "O3": {"Vzz_1e21_V_per_m2": 9.37, "asymmetry": 0.63, "isotope": "17O", "quadrupole_coupling_size_MHz": 5.8, "highest_NQR_line_MHz": 1.63}, "O4": {"Vzz_1e21_V_per_m2": 9.38, "asymmetry": 0.16, "isotope": "17O", "quadrupole_coupling_size_MHz": 5.8, "highest_NQR_line_MHz": 1.73}}}, "structure": {"cell": {"a": 8.574, "c": 21.021}, "sites": [["Mn", "3a", 0, 0, 0], ["Ti", "6c", 0, 0, 0.1468], ["Ti", "6c", 0, 0, 0.3658], ["P", "18f", 0.0063, 0.2906, 0.7469], ["O", "18f", 0.0078, 0.1905, 0.8077], ["O", "18f", 0.0217, 0.1963, 0.6884], ["O", "18f", 0.0202, 0.8373, 0.9202], ["O", "18f", 0.0322, 0.2, 0.4158]], "relaxed_in": "r²SCAN+U (U = 1.7 eV on Mn and 1.4 eV on Ti)", "starting_structure": "a calculated one from the Materials Project"}, "ground_state": {"method": "r²SCAN+U", "program": "dft", "energy_above_hull_meV_per_atom": 0, "magnetic_order": "ferromagnetic", "kind_of_order_is_decided_in_this_method": false}, "notes_on_the_results": {"notes": ["By Löwdin's projections, Mn's d orbitals hold 5.16 electrons, and dxy + dx²−y² − (dxz + dyz)/2 − dz² is −0.02, with z along the axis of Vzz. These counts move charge from anions to cations, so they compare only between sites with like neighbours, and to about 0.03 electron. A positive imbalance makes Vzz more positive, but uneven p orbitals, which aren't counted, often outweigh it.", "Where the asymmetry is near 1, Vzz's sign and axis say little.", "The remaining notes are on the crystal's structure and ground state.", "The magnetic order is undecided, since the lowest states are too close to rank with confidence. The spins lie 8.6 Å or more apart and hardly couple, so they would be paramagnetic at all but the lowest temperatures.", "The gap depends on the order: in r²SCAN+U and on the same k-points, another state, with opposed spins and no net moment, has a gap that is 0.08 eV wider."]}, "run_times": {"this_property": ["r²SCAN+U single point with electric field gradients (35 atoms, 98 k-points, spin-polarised): 30 s on 16 vCPUs (AMD EPYC).", "r²SCAN+U single point (35 atoms, 98 k-points, spin-polarised): 37 s on 16 vCPUs (AMD EPYC).", "Together these used 18 vCPU-minutes."]}}